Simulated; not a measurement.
{"formula": "C30H36Cl4Mn2N6", "space_group": "P-1", "property": "magnetocrystalline anisotropy and orbital moments", "method": {"name": "r²SCAN with spin–orbit coupling, in the projected form, by second variation", "program": "dft", "known_error": "On insulators with first-row d³ or high-spin d⁵ ions in our tests, it missed the measured anisotropy by up to 0.35 meV per magnetic atom. On eight of those in the DFT code, second variation missed by up to 0.13 meV, which was half of that crystal's measured value, and gave the wrong sign for one with a tiny anisotropy. r²SCAN has no unique form for spins that can tilt. On 60 random magnets with small cells, in the DFT code but with older PAW data and coarser k-meshes, the spin–orbit part in its multicollinear form, which we trust less, differed from the projected form's by a median of 21%, and had the other sign for 6. In the projected form, second variation came within 10% of self-consistent runs for 56 of the 58 of those that had both."}, "notes": ["These values belong to the calculated collinear order, which may well not be the real one, and another order would have others.", "The anisotropy is for 0 K, and includes the dipolar energy. We haven't tested the orbital moments against measurements.", "An element's sites are numbered as they come in the structure.", "The remaining notes are on the crystal's structure and ground state.", "Without a U, the gap in r²SCAN+rVV10 of a compound with moments on an open d shell can be several times too narrow.", "r²SCAN+rVV10 can choose the wrong magnetic order, or give one to a crystal that really has none."], "caution": "Some of these results are doubtful; see the notes after them.", "structure": {"cell": {"a": 7.7, "b": 8.351, "c": 13.665, "alpha": 82.21, "beta": 84.59, "gamma": 64.6}, "sites": [["N", "2i", 0.0271, 0.0663, 0.174], ["N", "2i", 0.0624, 0.4836, 0.2945], ["N", "2i", 0.2838, 0.1933, 0.1983], ["H", "2i", 0.035, 0.2245, 0.5389], ["H", "2i", 0.1544, 0.2228, 0.8593], ["H", "2i", 0.1709, 0.4075, 0.6098], ["H", "2i", 0.2083, 0.9667, 0.7629], ["H", "2i", 0.1349, 0.6726, 0.0251], ["H", "2i", 0.2225, 0.1518, 0.4051], ["H", "2i", 0.2539, 0.2189, 0.0455], ["H", "2i", 0.2826, 0.7579, 0.3981], ["H", "2i", 0.2992, 0.412, 0.1106], ["H", "2i", 0.3442, 0.0704, 0.5807], ["H", "2i", 0.3493, 0.9448, 0.2776], ["H", "2i", 0.3626, 0.8137, 0.0165], ["H", "2i", 0.4044, 0.2278, 0.3748], ["H", "2i", 0.4592, 0.5596, 0.2644], ["H", "2i", 0.4557, 0.025, 0.089], ["H", "2i", 0.452, 1.0028, 0.749], ["H", "2i", 0.4946, 0.2994, 0.1886], ["H", "2i", 0.4808, 0.8479, 0.4587], ["Mn", "2i", 0.0487, 0.6858, 0.7606], ["C", "2i", 0.0571, 0.1584, 0.8683], ["C", "2i", 0.033, 0.4079, 0.6357], ["C", "2i", 0.0416, 0.6929, 0.4029], ["C", "2i", 0.0888, 0.0173, 0.816], ["C", "2i", 0.1055, 0.7814, 0.0687], ["C", "2i", 0.1853, 0.0072, 0.1146], ["C", "2i", 0.2203, 0.6831, 0.3667], ["C", "2i", 0.2354, 0.4731, 0.2602], ["C", "2i", 0.2309, 0.8623, 0.0619], ["C", "2i", 0.3045, 0.1123, 0.1066], ["C", "2i", 0.3182, 0.5735, 0.2936], ["C", "2i", 0.3387, 0.3434, 0.1848], ["C", "2i", 0.3721, 0.112, 0.3776], ["C", "2i", 0.3951, 0.0524, 0.2753], ["C", "2i", 0.4916, 0.0324, 0.5504], ["Cl", "2i", 0.2183, 0.7522, 0.6215], ["Cl", "2i", 0.2534, 0.4769, 0.8828]], "relaxed_in": "r²SCAN+rVV10", "starting_structure": "a measured one from the Crystallography Open Database"}, "values": {"anisotropy_constant_MJ_per_m3": 0.037, "anisotropy_energy_meV_per_magnetic_atom": 0.091, "easy_axis": "[0.03 1 0.30]", "hard_axis": "[−0.27 1 −0.93]", "direction_is_clear_of_the_known_error": false, "spin_magnetisation_T": 0.15, "orbital_moments_μB": {"spins along [0.03 1 0.30]": {"Mn": 0.004}, "spins along [1 −0.35 −0.09]": {"Mn": 0.003}}}, "ground_state": {"method": "r²SCAN+rVV10", "program": "dft", "energy_above_hull_meV_per_atom": 160, "magnetic_order": "ferromagnetic", "kind_of_order_is_decided_in_this_method": false}, "notes_on_the_results": {"notes": ["Spin–orbit coupling is added to the collinear state by second variation. In r²SCAN the spin moments within atomic spheres are Mn 4.12, Cl1 0.05, Cl2 0.05 μB. Without spin–orbit coupling, and on a rough k-mesh, the gap is about 2.1 eV.", "The easiest direction comes out as [0.03 1 0.30]. Spins along [1 −0.35 −0.09] cost 0.091 meV per magnetic atom more, and along [−0.27 1 −0.93], the hardest, 0.177. The barrier between the first two is K = 0.0371 MJ/m³. In our tests on insulators semilocal functionals have missed by as much as this K, so which direction is easiest is in some doubt.", "In meV per magnetic atom, the energy along [1 −0.35 −0.09] less that along [0.03 1 0.30] is made of +0.087 from spin–orbit coupling in second variation and +0.004 from the dipolar fields between the atoms (without a sample's shape). Half the change in each element's spin–orbit energy is N +0.002, H +0.000, Mn +0.069, C +0.001, Cl +0.016. That splits what two elements cause together equally between them, and would add up to the first part if second order were exact.", "Orbital moments are means over a site's atoms, projected on orthogonalised (Löwdin) atomic orbitals, in second variation, and positive where parallel to the atom's spin.", "The anisotropy field 2|K|/M would be 0.63 T and the hardness 1.46, but no field, magnetic hardness or energy product is given as a value where μ₀M is under 0.2 T.", "The dipolar part is summed over the spin density of the run without spin–orbit coupling. It leaves out each atom's field on itself, taking an atom to be all the points that lie nearest to it. With touching spheres as the atoms, it would be −0.003 meV per magnetic atom, in place of +0.004.", "In its projected form, r²SCAN sees the spin density only along the direction that is being tested, so a tilt of the spins away from that direction has no exchange field.", "The finest k-mesh has 144 points, with a smearing of 0.05 eV. The directions are compared by their free energies at that smearing. The PAW data and the cutoff, of 561 eV, are the defaults of the DFT code.", "The remaining notes are on the crystal's structure and ground state.", "Its volume ends 7% smaller than in the measured structure from which it began. The calculation leaves out thermal and zero-point expansion.", "The magnetic order is undecided, since the lowest states are too close to rank with confidence."]}, "run_times": {"this_property": ["r²SCAN single point (78 atoms, 18 k-points, spin-polarised): 1.7 min on 8 vCPUs (Intel Xeon).", "NumPy and SciPy, dipolar sum over the spin density: 3.6 min on 8 vCPUs (Intel Xeon).", "r²SCAN single point with force-theorem magnetic anisotropy, continued from the converged state, 2 runs (78 atoms, 18 k-points, spin-polarised): 2.5 min and 12 min (144-point k-mesh for the non-self-consistent bands) on 8 vCPUs (Intel Xeon).", "Together these used 2.6 vCPU-hours."]}}